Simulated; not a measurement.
{"formula": "Bi3FeMo2O12", "space_group": "C2/c", "property": "relaxed structure and ground state", "method": {"name": "r²SCAN+D3", "program": "dft", "in_general": "The crystal is relaxed with density functional theory in a plane-wave PAW code, using r²SCAN+D3, with spin. That is r²SCAN, a meta-GGA functional, with the D3(BJ) correction for dispersion forces. DFT starts from a learned potential's guess (PET-MAD or PET-OMat) where that lies near the starting structure, and from the starting structure too where the guess goes far. A few collinear magnetic orders are tried wherever a moment survives, and the relaxation keeps the starting symmetry unless such an order lowers it. All this is at 0 K, for perfectly ordered crystals, without zero-point energy, spin–orbit coupling or a Hubbard U. D3 adds an attraction between pairs of atoms, whose strength goes by their elements and their numbers of neighbours. It is used with Becke–Johnson damping and without its three-body term. D4 has one, but its pair terms differ too, since they depend on charges and have other fitted numbers. In the binding between layers, chains or molecules, that difference outweighed the triples in about half of 38 crystals that we compared. For some elements the pairs' strength can change abruptly with the number of neighbours, which put steps of up to 75 meV per atom in the energies of their measured crystals as we scaled the cells. Such steps turned up with Cr, Mn, Fe, Co, Ni, Ge, Mo, Tc, Ru, Pd, In, Sn, W, Re, Tl and Pb, though seldom with some of them."}, "notes": ["The dispersion term of r²SCAN+D3 can change abruptly with an atom's number of neighbours. As we scaled measured crystals' cells, this put steps of up to 43 meV per atom in the energies of some with Fe, and of up to 13 meV per atom in the energies of some with Mo. We didn't check this crystal or its elements' references for such a step. One could make its cell and energy wrong."], "caution": "Some of these results are doubtful; see the notes after them.", "values": {"volume_Å3_per_atom": 13.61, "density_g_per_cm3": 7.23, "formation_energy_eV_per_atom": -1.811, "band_gap_eV": 2.23, "magnetic_order": "antiferromagnetic", "net_spin_moment_μB_per_formula_unit": 0.0, "largest_atomic_spin_moment_μB": 3.74}, "structure": {"cell": {"a": 16.868, "b": 11.584, "c": 5.26, "beta": 107.5}, "sites": [["Bi", "4e", 0, 0.151, 0.25], ["Bi", "8f", 0.1515, 0.3867, 0.4069], ["Fe", "4e", 0, 0.6212, 0.25], ["Mo", "8f", 0.1682, 0.1266, 0.9221], ["O", "8f", 0.0499, 0.2939, 0.5291], ["O", "8f", 0.0878, 0.4573, 0.0031], ["O", "8f", 0.0911, 0.045, 0.6924], ["O", "8f", 0.1153, 0.2083, 0.117], ["O", "8f", 0.2176, 0.2118, 0.7393], ["O", "8f", 0.2462, 0.0404, 0.1433]], "relaxed_in": "r²SCAN+D3", "starting_structure": "a calculated one from the Materials Project", "before_relaxation": {"space_group": "C2/c", "cell": {"a": 17.137, "b": 11.834, "c": 5.348, "beta": 107.61}, "sites": [["Bi", "4e", 0, 0.1559, 0.25], ["Bi", "8f", 0.1519, 0.3876, 0.41], ["Fe", "4e", 0, 0.6181, 0.25], ["Mo", "8f", 0.1681, 0.1284, 0.9244], ["O", "8f", 0.0498, 0.2967, 0.5293], ["O", "8f", 0.0879, 0.4585, 0.0076], ["O", "8f", 0.0904, 0.0475, 0.6969], ["O", "8f", 0.1158, 0.2095, 0.1231], ["O", "8f", 0.2167, 0.2124, 0.737], ["O", "8f", 0.247, 0.0416, 0.1417]]}}, "notes_on_the_results": {"notes": ["Relaxed Bi₃FeMo₂O₁₂: space group C2/c, 36 atoms in the primitive cell, 13.61 Å³ per atom, 7.23 g/cm³", "Neighbours: Bi1 has 8 O (4 at 2.20 to 2.35 and 4 at 2.67 to 2.81 Å). Bi2 has 8 O at 2.23 to 2.79 Å. Fe has 4 O at 1.90 Å [FeO₄ tetrahedron, angles 102 to 123°]. Mo has 4 O at 1.75 to 1.81 Å [MoO₄ tetrahedron, angles 106 to 114°]. O1 and O2 have 1 Fe at 1.90 Å and 2 Bi at 2.20 to 2.27 Å. O3, O5 and O6 have 1 Mo at 1.75 to 1.78 Å and 2 Bi at 2.55 to 2.81 Å. O4 has 1 Mo at 1.81 Å and 2 Bi at 2.35 and 2.53 Å. The shortest Bi–Fe distance is 3.55 Å, Bi–Bi 3.66 Å, Bi–Mo 3.75 Å, Fe–Fe 3.85 Å, Mo–Mo 3.89 Å and Fe–Mo 3.98 Å.", "Formation energy: −1.811 eV per atom, from rhombohedral Bi (space group R-3m), ferromagnetic bcc Fe (space group Im-3m), bcc Mo (space group Im-3m) and O₂ molecules.", "D3's coefficients for Fe and Mo aren't steady in this crystal. As its lengths go from 85% to 102%, their change moves D3's energy by 24 meV per atom, by the program s-dftd3. In our tests of HSE06+D3, crystals in which it moved by over 8 meV per atom typically came out 2% larger in volume than in r²SCAN+rVV10, and others 3% smaller. So this cell and its energy may be false.", "Magnetism: antiferromagnetic, with no net moment. Spins are opposed in half of the Fe–Fe pairs at 3.85 Å and in all at 5.26 Å. The spins form (1 1 −1) layers 1.2 to 3.6 Å apart, two up and two down. The moments within atomic spheres, whose radii are about 0.4 of each atom's shortest bond and so grow with it, are Fe ±3.74, O1 ±0.14, O2 ±0.14 μB.", "This is the lowest state found from ten collinear starts. On the structure relaxed from parallel spins, rougher runs with fewer k-points give the states these energies in meV per Fe, by the share of Fe–Fe pairs that are opposed: this order (half at 3.85 Å and none at 8.58 Å), −6.6; half at 3.85 Å and half at 8.58 Å, −6.6; half at 3.85 Å and all at 8.58 Å, −6.5; all at 3.85 Å and all at 8.58 Å, −3.0; parallel, 0. With the full k-points, and relaxed only where that promised a gain, this state lies 6.6 meV per Fe below parallel spins. Relaxing this order promised next to no gain, so its structure is the one to which the parallel start relaxed. The list leaves out further states, from −2.9 up.", "Band gap (r²SCAN+D3): 2.23 eV. Whether it is direct is left open, since the calculated cell, of 72 atoms, is nearly 6 copies of a smaller one, whose bands it folds together. Spin–orbit coupling, which is left out, may narrow this gap. In our tests on 266 insulators with bismuth, pooled over methods from PBE and r²SCAN to hybrids and G₀W₀, it took 0.45 eV off the gap in the median, and up to 1.7."], "on_the_method": {"caveats": ["D3's coefficients for Fe and Mo aren't steady in this crystal. As its lengths go from 85% to 102%, their change moves D3's energy by 24 meV per atom, by the program s-dftd3. In our tests of HSE06+D3, crystals in which it moved by over 8 meV per atom typically came out 2% larger in volume than in r²SCAN+rVV10, and others 3% smaller. So this cell and its energy may be false.", "Whether it is direct is left open, since the calculated cell, of 72 atoms, is nearly 6 copies of a smaller one, whose bands it folds together. Spin–orbit coupling, which is left out, may narrow this gap. In our tests on 266 insulators with bismuth, pooled over methods from PBE and r²SCAN to hybrids and G₀W₀, it took 0.45 eV off the gap in the median, and up to 1.7.", "D3's coefficients change steeply with this crystal's size, which may have given it a false cell, energy, modulus or magnetic order."]}}, "run_times": {"this_calculation": ["The learned potential PET-OMat, first guess at the structure, which DFT may not use (36 atoms): 9 s on 4 vCPUs (Intel Xeon).", "r²SCAN+D3 single point, 13 runs (spin-polarised): from 7 s (36 atoms, 16 k-points, light settings) to 89 s (72 atoms, 48 k-points) on 16 vCPUs (AMD EPYC), summing to 4.8 min.", "r²SCAN+D3 single point, 3 runs (36 atoms, 12 k-points, light settings): from 10 s to 20 s (spin-polarised) on 4 vCPUs (AMD EPYC), summing to 45 s.", "r²SCAN+D3 relaxation (36 atoms, 24 k-points, spin-polarised, 7 steps): 20 s on 16 vCPUs (AMD EPYC).", "r²SCAN+D3 single point with band energies, 3 runs (72 atoms, 48 k-points, spin-polarised): from 2.4 min (bands at 36 k-points) to 3.1 min (bands at 45 k-points) on 16 vCPUs (AMD EPYC), summing to 8.5 min.", "s-dftd3, D3 dispersion energies at several volumes (36 atoms): 1 s on 4 vCPUs (Intel Xeon).", "Together these used 3.7 vCPU-hours."]}}